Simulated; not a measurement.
{"formula": "La5As4Br", "space_group": "I4/m", "property": "optical response and colour of a metal", "method": {"name": "r²SCAN+rVV10", "program": "dft", "known_error": "In our tests on 21 metals, its reflectance near 633 nm missed the measured one by 4 percentage points in the median, but by 19 to 28 in copper, TiN and AuAl₂, and in an earlier test by 38 in VN."}, "notes": ["The spectrum is that of independent particles, without local fields or spin–orbit coupling. The free electrons' damping isn't calculated, but taken as 0.1 eV. The transitions between bands are smeared by 0.1 eV, and their lifetimes, which would smooth peaks and dips, are left out.", "A reflectance is a flat surface's at normal incidence, and the colour is that of its mirror reflection in daylight. They and ε are means over polarisations. The film is free-standing and has that mean ε, and the sunlight is AM1.5G. The sphere is far smaller than the wavelength, and a value for a range is a mean over photon energy.", "r²SCAN+rVV10 misplaces the f levels of La, so the transitions from or to them are unreliable.", "The lowest plasmon is taken as the first energy at which ε₁ rises through zero with an ε₂ under 2, or under 5 if that zero is sharp. The strongest peak of energy loss can lie far higher."], "values": {"unscreened_plasma_energy_of_free_electrons_eV": 3.58, "least_unscreened_plasma_energy_over_polarisations_eV": 3.51, "polarisation_of_plasmon_and_onset": "none, as they are those of the mean ε", "lowest_plasmon_eV": 1.26, "interband_onset_eV": null, "width_of_clear_window_above_plasmon_eV": 0.44, "reflectance_percent": {"450 nm": 29, "550 nm": 32, "633 nm": 28, "650 nm": 27}, "permittivity_at_633_nm": {"ε1": 9.2, "ε2": 3.6}, "interband_ε2": {"0.5 eV": 5.1, "0.75 eV": 1.7, "1 eV": 0.8, "1.25 eV": 0.39, "1.5 eV": 0.37, "2 eV": 3.8, "3 eV": 6.5, "5 eV": 6.9}, "colour_CIELAB": {"L*": 62, "a*": -4, "b*": 2, "C*": 5}, "sunlight_absorbed_by_an_opaque_piece_percent": 62, "daylight_through_a_10_nm_film_percent": 50, "width_of_hyperbolic_range_eV": 0.0, "absorption_of_a_small_sphere_in_water_um2_per_um3": {"400 to 700 nm": 9.5, "700 to 1350 nm": 15}, "mean_interband_ε2_from_800_to_2500_nm": 1.2}, "structure": {"cell": {"a": 9.743, "c": 6.153}, "sites": [["La", "2a", 0, 0, 0], ["La", "8h", 0.1875, 0.3952, 0], ["As", "8h", 0.1024, 0.7034, 0], ["Br", "2b", 0, 0, 0.5]], "relaxed_in": "r²SCAN+rVV10", "starting_structure": "a calculated one from the Alexandria database"}, "ground_state": {"method": "r²SCAN+rVV10", "program": "dft", "energy_above_hull_meV_per_atom": 6, "magnetic_order": "none"}, "notes_on_the_results": {"notes": ["The free electrons' plasma energy is 3.58 eV (3.5 across c and 3.7 along c). With the transitions between bands, the lowest plasmon lies at 1.26 eV, where the mean ε₁ rises through zero and ε₂, with the free electrons' part, is 1.0. By axis, the lowest plasmons are: 1.27 eV across c and 1.24 eV along c.", "Up to 8 eV, the mean ε₂ of the transitions between bands has local peaks of 9.9 at 4.1 eV and 8.3 at 6.0 eV. It is already over 1 at 0.3 eV, the lowest energy that is looked at, so no onset is given. But it falls under 1 higher up. Counting only energies below 5 eV, it stays there longest from 0.93 eV, and that stretch ends at 1.70 eV. It stays under 1 from the plasmon up to 1.70 eV, which is a clear window of 0.44 eV.", "Between 0.5 and 5 eV, a small sphere of it in water absorbs with its most prominent peak at 1.11 eV, where its cross-section for each volume is 76 μm² per μm³ and ε is −3.6 + 1.4i for the polarisation that absorbs most. The sphere's plasmon needs ε₁ near −3.5 and a small ε₂.", "From 7.46 eV to 7.60 eV, ε₁ is negative for one polarisation and positive for another. But to count as hyperbolic it has to be larger in size than ε₂ in both, and no such range is 0.05 eV wide. Within that stretch it comes nearest at 7.52 eV, where ε is −2.1 + 4.3i across c and 0.50 + 5.5i along c."]}, "run_times": {"this_property": ["r²SCAN+rVV10 single point with independent-particle optics (10 atoms, 256 k-points, 128-point k-mesh for the optics, 203 bands, k·p interpolation between the k-points): 38 s on 16 vCPUs (AMD EPYC)."]}}